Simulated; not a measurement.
{"material": "bilayer MgAl₂Te₄", "family": "van der Waals bilayers", "design": {"layer": "MgAl2Te4"}, "joint": "bilayer MgAl₂Te₄", "method": "Two layers in vacuum, at 0 K, with their atoms and lattice relaxed in r²SCAN+rVV10 (PAW, 500 eV, and 700 eV for the lattice). They are also pressed up to 1.2 Å closer and relaxed again, and the lower minimum is kept. Stiffnesses are those between the layers' centres of mass, with each plane of atoms free to move as a whole, and that for shear is the mean of two directions. The parted layers keep the joint's lattice. Where a crystal has two unlike gaps that alternate, only one is calculated. Band gaps are found on a k-mesh, where any spin–orbit shift is r²SCAN's, and any shift to HSE06 is interpolated from a mesh that may be coarser. Energies and forces have no spin–orbit coupling or dipole correction. No other stacking, magnetic order or charge-density wave is sought.", "check_against_measurements": {"summary": "Against the shear modes of few-layer graphene, hBN and 18 stacks of chalcogenides, measured by Raman scattering or pump and probe, the mean shear stiffness was 38% off in a change between two of them, and it met the check's bar only without Bi₂Te₃ (Zhao et al., 2014), which had been set aside beforehand. It was too low in every case, and by 26 to 62% in the tellurides, among them MnBi₂Te₄ (Bartram et al., 2022), the only magnet or ternary, and one crystal's softer direction was threefold off (Froehlicher et al., 2017). Against breathing modes the normal stiffness was too low in 17 of 20 crystals, and most of its error is from Bi₂Te₃ and MnBi₂Te₄, whose measurements others contradict. The gap was 0.15 Å wider on average than 26 bulk crystals' (Crystallography Open Database), or 0.08 Å without the four whose outermost atoms are pnictogens. The work of separation missed its bar, and at 0.19 J/m² off in a change did no better than predicting none.", "properties": {"shear stiffness": {"bar": "met", "least_change_taken_as_resolved": "40%"}, "normal stiffness": {"bar": "missed, with an error in a change of 76% on all 20 crystals, against a bar of 28%, and 104% for predicting no change", "least_change_taken_as_resolved": "80%"}, "gap between the layers": {"bar": "missed, with an error in a change of 0.33 Å, against a bar of 0.15, and 0.64 for predicting no change", "least_change_taken_as_resolved": "0.35 Å"}}, "failed": {"work of separation": "an error in a change of 0.19 J/m², against a bar of 0.10 and 0.19 for predicting no change"}}, "start": "The layers began as they lie in a library's structure of the crystal, which a learned potential had relaxed. The library doesn't list that structure as measured. Their gap began at 4.28 Å. Once relaxed, they were pressed 1.2 Å closer and relaxed again, which led to the same energy, within 0.002 J/m².", "spins": "The calculation has no spin polarisation.", "k_mesh": [15, 15], "values": {"normal_stiffness_GPa_per_nm": 31.5, "breathing_mode_per_cm": 16.7, "breathing_mode_share_of_rigid_motion": 0.99, "shear_stiffness_GPa_per_nm": 8.5, "shear_modes_per_cm": [8.6, 8.6], "gap_between_outermost_nuclei_angstrom": 3.576, "nearest_atoms": "Te–Te", "nearest_distance_angstrom": 4.33, "work_of_separation_J_per_m2": 0.227, "rigid_pull_angstrom_and_J_per_m2": [[-0.357, 0.0322], [-0.177, 0.0067], [0.003, 0.0], [0.183, 0.0051], [0.363, 0.017], [0.543, 0.0325], [0.723, 0.0494], [0.903, 0.0662], [1.083, 0.0822]], "one_layer_as_it_lies_in_the_joint": {"method": "HSE06 plus r²SCAN's spin–orbit shift", "band_gap_eV": 1.35}, "bilayer": {"method": "HSE06 plus r²SCAN's spin–orbit shift", "band_gap_eV": 1.28}}, "structure_before_relaxing": {"lattice_angstrom": [[4.2769, 0.0, 0.0], [-2.1384, 3.7039, 0.0], [0.0, 0.0, 43.2]], "symbols": ["Mg", "Te", "Te", "Al", "Al", "Te", "Te", "Mg", "Te", "Te", "Al", "Al", "Te", "Te"], "positions_angstrom": [[0.0, 0.0, 14.21], [2.138, 1.235, 15.739], [0.0, 2.469, 12.682], [2.138, 1.235, 18.284], [0.0, 2.469, 10.137], [0.0, 0.0, 19.461], [0.0, 0.0, 8.959], [2.138, 1.235, 28.99], [0.0, 2.469, 30.518], [0.0, 0.0, 27.461], [0.0, 2.469, 33.063], [0.0, 0.0, 24.916], [2.138, 1.235, 34.241], [2.138, 1.235, 23.739]], "layer": [0, 0, 0, 0, 0, 0, 0, 1, 1, 1, 1, 1, 1, 1]}, "structure": {"lattice_angstrom": [[4.2171, 0.0, 0.0], [-2.1085, 3.6521, 0.0], [0.0, 0.0, 38.88]], "symbols": ["Mg", "Te", "Te", "Al", "Al", "Te", "Te", "Mg", "Te", "Te", "Al", "Al", "Te", "Te"], "positions_angstrom": [[0.0, 0.0, 12.405], [2.109, 1.217, 13.953], [0.0, 2.435, 10.856], [2.109, 1.217, 16.47], [0.0, 2.435, 8.34], [0.0, 0.0, 17.65], [0.0, 0.0, 7.16], [2.109, 1.217, 26.472], [0.0, 2.435, 28.021], [0.0, 0.0, 24.924], [0.0, 2.435, 30.537], [0.0, 0.0, 22.407], [2.109, 1.217, 31.717], [2.109, 1.217, 21.227]], "layer": [0, 0, 0, 0, 0, 0, 0, 1, 1, 1, 1, 1, 1, 1]}, "run_times": ["r²SCAN+rVV10 relaxation of the lattice in the DFT code, 2 runs (14 atoms): 137 to 166 s each on 16 vCPUs (AMD EPYC).", "r²SCAN+rVV10 relaxation, 3 runs (7 to 14 atoms): 9 to 10 s each on 16 vCPUs (AMD EPYC, Intel Xeon).", "r²SCAN+rVV10 single points, 9 runs (14 atoms): 98 to 657 s each on 16 vCPUs (AMD EPYC, Intel Xeon).", "r²SCAN+rVV10 band edges, 4 runs (7 to 14 atoms): 5 to 12 s each on 16 vCPUs (AMD EPYC).", "r²SCAN spin–orbit band edges (7 atoms): 46 s on 16 vCPUs (AMD EPYC).", "HSE06 band edges, 2 runs (7 to 14 atoms): 27 to 72 s each on 16 vCPUs (AMD EPYC).", "r²SCAN spin–orbit band edges (14 atoms): 50 s on 60 vCPUs (AMD EPYC)."]}